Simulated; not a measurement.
{"formula": "Zr", "space_group": "P6_3/mmc", "property": "surface energy and work function", "of": {"face": "(1 0 -1 0)", "termination": "Zr, with 2 Zr at 0.94 Å beneath it as cut"}, "method": {"name": "r²SCAN on a slab", "program": "dft", "known_error": "In our r²SCAN tests, work functions were 0.2 eV too low on average and up to 0.7 (37 faces of 16 crystals), and five elements' mean surface energies within 21% of measurement; compounds' are untested."}, "notes": ["The surface stress is rough: in our test on one face of a metal, it went from 0.8 to 1.9 N/m with the mesh and the thickness.", "The cut breaks 35.7 Zr–Zr (3.20 to 3.24 Å) bonds per nm², for the two new faces together.", "The slab is bare and stoichiometric. A learned potential (PET-OMat) chose its cut and starting positions, from which r²SCAN relaxed it. A reconstruction may have been missed, and no other thickness was tried.", "The remaining notes are on the crystal's structure and ground state.", "A crystal with this formula and space group has been made, but this one began from another, predicted structure, and needn't have the same arrangement of atoms."], "values": {"surface_energy_J_per_m2": 1.72, "work_function_eV": 3.85, "tensile_surface_stress_averaged_over_directions_N_per_m": 1.4, "outer_atoms_move_out_from_slab_middle_A": {"Zr": -0.06}}, "measured": ["Measured on Zr (α (hcp), P63/mmc): mean surface energy 1.9 J/m².", "Measured on Zr (α, P63/mmc): work function 4.05 eV.", "Measured on Zr (hcp, P63/mmc): work function 4.1 eV (298.15 K)."], "structure": {"cell": {"a": 3.243, "c": 10.363}, "sites": [["Zr", "2a", 0, 0, 0], ["Zr", "2c", "1/3", "2/3", 0.25]], "relaxed_in": "r²SCAN", "starting_structure": "a calculated one from the Alexandria database", "slab": {"atoms": 24, "thickness_A": 16.8, "surface_cell": {"a": 3.24, "b": 10.36, "gamma": 90.0}}}, "ground_state": {"method": "r²SCAN", "program": "dft", "energy_above_hull_meV_per_atom": 68, "magnetic_order": "none"}, "notes_on_the_results": {"notes": ["Another cut of this face gives 1.7 J/m².", "The remaining notes are on the crystal's structure and ground state.", "Another structure of this formula, a measured one (COD 9008523) in space group P6_3/mmc too but with its atoms arranged differently, lies 56 meV per atom below the crystal."]}, "run_times": {"this_property": ["The learned potential PET-OMat, first guess at the structure, which DFT may not use (4 atoms): 8 s on 4 vCPUs (Intel Xeon).", "The learned potential PET-OMat, screening and relaxations of candidate slabs, 3 runs (at most 112 atoms): from 27 s (1 face) to 3.9 min (14 faces) on 16 vCPUs, summing to 5.4 min.", "r²SCAN relaxation in a fixed cell, 4 runs (cell with vacuum): from 10 s (8 atoms, 144 k-points, 5 steps) to 59 s (24 atoms, 48 k-points, 7 steps) on 16 vCPUs (AMD EPYC), summing to 3.0 min.", "r²SCAN single point, 3 runs (24 atoms, cell with vacuum): from 33 s (85 k-points) to 51 s (102 k-points) on 16 vCPUs (AMD EPYC), summing to 2.1 min.", "r²SCAN single point, 4 runs: from 7 s (4 atoms, 2,023 k-points) to 40 s (4 atoms, 2,295 k-points) on 4 vCPUs (AMD EPYC), summing to 95 s.", "Together these used 2.9 vCPU-hours.", "These runs were for 4 cuts of its faces together."]}}